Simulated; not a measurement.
{"formula": "ZrMnRh4Zn2", "space_group": "P4/mmm", "property": "altermagnetism and spin splitting", "method": {"name": "r²SCAN", "program": "dft", "known_error": "Its classing of a given order agreed with a second analysis for all 137 antiferromagnets in our tests, so it is as sure as the calculated order and structure."}, "notes": ["In the calculated order, spins are opposed in half of the Mn–Mn pairs at 4.33 Å and in all at 6.13 Å. The real crystal's pattern can be another.", "The remaining notes are on the crystal's structure and ground state.", "r²SCAN can give a metal moments that are too large, or that the real one lacks, and can choose the wrong order."], "values": {"is_altermagnet": false, "largest_spin_moment_within_a_sphere_μB": 3.86}, "structure": {"cell": {"a": 4.333, "c": 6.15}, "sites": [["Zr", "1a", 0, 0, 0], ["Mn", "1d", 0.5, 0.5, 0.5], ["Rh", "4i", 0, 0.5, 0.2606], ["Zn", "1b", 0, 0, 0.5], ["Zn", "1c", 0.5, 0.5, 0]], "relaxed_in": "r²SCAN", "starting_structure": "a calculated one from the Open Quantum Materials Database"}, "ground_state": {"method": "r²SCAN", "program": "dft", "energy_above_hull_meV_per_atom": 0, "magnetic_order": "antiferromagnetic"}, "notes_on_the_results": {"notes": ["It isn't an altermagnet, since a translation takes one spin's atoms to the other's, which makes the two spins' bands the same at every k-point. None of the orders that were searched is one."]}}